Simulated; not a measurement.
{"formula": "AgInAl4Te8", "space_group": "C2", "property": "surface energy and band edges", "of": {"face": "(0 0 1)", "terminations": ["half a plane of Te, with Te at 1.96 Å and AgAl at 2.05 Å beneath it as cut", "half a plane of Te, with Al at 0.09 Å, Te at 0.20 Å, Te at 2.20 Å and InAl at 2.30 Å beneath it as cut"]}, "method": {"name": "r²SCAN+rVV10 on a slab, with HSE06 for the band edges that are marked so", "program": "dft", "known_error": "In our tests on ten faces, ionisation energies were on average 0.4 eV off in HSE06 and 0.8 in r²SCAN, and up to 1.1 and 1.7 too low (MgO), and seven faces' affinities 0.3 and 0.4 eV off on average, and up to 0.9 and 1.2; the surface energy is untested."}, "notes": ["The band edges are the crystal's own, and leave out the face's states in the gap, which either side may hold.", "The cut leaves half of one plane on each side, and a face that ends in a whole plane can have very different values.", "The cut breaks 3.9 Al–Te (2.60 to 2.69 Å), 1.9 Ag–Te (2.77 Å) and 1.0 In–Te (2.83 Å) bonds per nm², for the two new faces together.", "The slab's two sides differ, so its energy and stress are their means, and any pair of numbers is in the order of the terminations.", "The slab is bare and stoichiometric. A learned potential (PET-OMat) chose its cut and starting positions, from which r²SCAN+rVV10 relaxed it, with its middle held. A reconstruction may have been missed.", "The remaining notes are on the crystal's structure and ground state.", "r²SCAN+rVV10 puts Cu's and Ag's filled d levels too high, so such a compound's gap is typically 0.6 to 1.1 eV too narrow, and can close.", "With spin–orbit coupling a gap in r²SCAN+rVV10 is usually too narrow, so it needn't be nearer the real one than the gap without."], "caution": "Some of these results are doubtful; see the notes after them.", "values": {"mean_surface_energy_J_per_m2": 0.56, "ionisation_energy_eV": [5.83, 5.17], "electron_affinity_eV": [5.01, 4.34], "ionisation_energy_hse06_eV": [6.12, 5.4], "electron_affinity_hse06_eV": [4.89, 4.17], "filled_surface_states_above_valence_top_eV": 0.36, "mean_tensile_surface_stress_averaged_over_directions_N_per_m": 0.2, "outer_atoms_move_out_from_slab_middle_A": [{"Te": -0.19}, {"Te": -0.03}]}, "structure": {"cell": {"a": 8.695, "b": 11.82, "c": 8.694, "beta": 90.23}, "sites": [["Ag", "2a", 0, 0, 0], ["In", "2b", 0, 0.5066, 0.5], ["Al", "2a", 0, 0.5156, 0], ["Al", "2b", 0, 0.9905, 0.5], ["Al", "4c", 0.2397, 0.7537, 0.2458], ["Te", "4c", 0.007, 0.3678, 0.2355], ["Te", "4c", 0.0167, 0.8642, 0.7416], ["Te", "4c", 0.2315, 0.1399, 0.4889], ["Te", "4c", 0.2447, 0.6399, 0.9903]], "relaxed_in": "r²SCAN+rVV10", "starting_structure": "a calculated one from the Materials Project", "slab": {"atoms": 84, "thickness_A": 26.1, "surface_cell": {"a": 7.34, "b": 14.32, "gamma": 102.0}}}, "ground_state": {"method": "r²SCAN+rVV10", "program": "dft", "energy_above_hull_meV_per_atom": 0, "magnetic_order": "none"}, "notes_on_the_results": {"notes": ["Relaxing forms new In–Al bonds of 2.72 Å.", "It moves Te atoms by up to 1.9 Å, so the values are of a face that has rearranged, and may no longer end as it was cut.", "The values leave out spin–orbit coupling, which takes the crystal's gap from 0.82 to 0.67 eV, and can move both band edges.", "Another cut of this face gives 0.5 J/m², as the mean of its two sides."]}, "run_times": {"this_property": ["The learned potential PET-OMat, first guess at the structure, which DFT may not use (14 atoms): 8 s on 4 vCPUs (AMD EPYC).", "The learned potential PET-OMat, screening and relaxations of candidate slabs, 3 runs (at most 128 atoms): from 1.8 min (1 face) to 7.9 min (17 faces) on 16 vCPUs (AMD EPYC), summing to 13 min.", "r²SCAN+rVV10 relaxation in a fixed cell, 9 runs (cell with vacuum): from 28 s (28 atoms, 9 k-points, 6 steps) to 9.3 min (84 atoms, 15 k-points, 6 steps) on 16 vCPUs (AMD EPYC), summing to 32 min.", "r²SCAN+rVV10 single point, 23 runs: from 12 s (14 atoms, 4×4×4 k-mesh) to 5.4 min (84 atoms, 28 k-points, cell with vacuum) on 16 vCPUs (AMD EPYC), summing to 36 min.", "r²SCAN+rVV10 single point with band energies, 4 runs (cell with vacuum): from 82 s (42 atoms, 16 k-points, bands at 20 k-points) to 8.6 min (84 atoms, 28 k-points, bands at 17 k-points) on 16 vCPUs (AMD EPYC), summing to 18 min.", "r²SCAN+rVV10 single point with band energies, 2 runs (14 atoms, 45 k-points, bands at 1 k-point): 20 to 27 s each on 4 vCPUs (AMD EPYC).", "HSE06 single point with band energies (14 atoms, 45 k-points, bands at 3 k-points): 44 s on 32 vCPUs (AMD EPYC).", "HSE06 single point (14 atoms, 45 k-points): 2.2 min on 32 vCPUs (AMD EPYC).", "HSE06 single point, 4 runs (cell with vacuum): from 2.0 min (28 atoms, 9 k-points) to 11 min (56 atoms, 6 k-points) on 16 vCPUs (AMD EPYC), summing to 24 min.", "Together these used 35 vCPU-hours.", "These runs were for 4 cuts of its faces together."]}}